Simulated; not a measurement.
{"formula": "HfMnGa5", "space_group": "P4/mmm", "property": "magnetic moments under pressure", "method": {"name": "r²SCAN, from cells of slightly less and more volume with the shape and atoms relaxed, at 0 K", "program": "dft", "known_error": "In our tests of r²SCAN on three strongly magnetic metals, the net moment's fall with pressure was within 12% of the measured one in two of them, but three times too small in YFe₂, and in 29 crystals whose d ln m/d ln V was 1 or more, another meta-GGA found no magnetic order in half, and typically differed by a factor of two in the rest."}, "notes": ["The values leave out spin–orbit coupling.", "The remaining notes are on the crystal's structure and ground state.", "r²SCAN can give a metal moments that are too large, or that the real one lacks, and can choose the wrong order."], "structure": {"cell": {"a": 4.144, "c": 6.706}, "sites": [["Hf", "1a", 0, 0, 0], ["Mn", "1b", 0, 0, 0.5], ["Ga", "1c", 0.5, 0.5, 0], ["Ga", "4i", 0, 0.5, 0.3005]], "relaxed_in": "r²SCAN", "starting_structure": "a calculated one from the Alexandria database"}, "values": {"log_moment_slope_with_log_volume": 1.61, "hydrostatic_bulk_modulus_GPa": 95.0}, "ground_state": {"method": "r²SCAN", "program": "dft", "energy_above_hull_meV_per_atom": 37, "magnetic_order": "antiferromagnetic"}, "notes_on_the_results": {"notes": ["With 2% less and more volume (steps of 0.02 in ln V), and the shape and atoms relaxed, in the same magnetic order, the pressure changes by +2.00 and −1.80 GPa, which is a bulk modulus of 95.0 GPa. Each 1% of volume changes a by 0.44% and c by 0.12%.", "The integral of the spin density's size, which is 0.49 μB per atom, changes by −3.23% when squeezed and by +3.20% when stretched, so d ln m/d ln V is 1.61."]}, "run_times": {"this_property": ["r²SCAN relaxation in a fixed cell, 7 runs (14 atoms, 392 k-points, spin-polarised): from 15 s (1 step) to 1.9 min (3 steps) on 16 vCPUs, summing to 4.1 min."]}}